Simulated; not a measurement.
{"series": "Core levels of the products of the adsorption of SiMe3F on monoclinic HfO₂(-111)", "what_changes": "how the surface is ended", "about": "These values are gathered from the members' own records, and the series may have further members that aren't given here. A pair of members is compared in the methods that have both. The methods disagree on it if two put it in opposite orders, each by more than any stated margin, and it's otherwise too close to tell if one is within that margin. Signs are counted likewise. A percentage is null where the mean size is within the margin. Agreement between methods doesn't show that they're right.", "quantities": [{"quantity": "Si 2p3/2 binding energy from the clean face's vacuum level, in eV", "methods_and_checks": ["Plane-wave PAW DFT in VASP 6.6.1, as the difference of total energies with and without a core hole, corrected on a surface for the hole's periodic images. Each functional takes the same structure, which r²SCAN+rVV10 in our DFT code relaxed, mostly from a learned potential's proposal. Each element's binding energies are tied to one measured line, so the functionals' agreement on their size shows little, and it's their changes between members that test them. The runs have a frozen core, and on our test molecules r²SCAN's 2p shifts of Al, Si, P and S were on average 6 to 7% larger than all-electron PySCF's, by up to 0.6 eV, and some metals' were off by as large a share or more. A small shift whose initial- and final-state parts nearly cancel can be off by a larger one. A member with unlike atoms of an element gives the sort that its note names. Unless the quantity names an element, that atom can be of another element from one member to the next, as the one that binds comes first. Outside metals each face has its own zero, its vacuum level, so a change of binding energy between faces includes that of their potentials, and spectra wouldn't show it as it stands. Members can differ in their site and coverage, and their own records have the known errors."], "members": [{"member": "bare monoclinic HfO₂(-111)", "note": "2p3/2 of Si in C3H9Si, bonded to 3 C, and to O of the surface; its sort is unchecked against measurements", "r²SCAN": 106.09, "HSE06": 106.12, "PBEsol": 106.04}, {"member": "hydroxylated monoclinic HfO₂(-111), with 2.3 terminal OH and 2.3 bridging OH per nm²", "note": "2p3/2 of Si in C3H9Si, bonded to 3 C, and to O of the surface; its sort is unchecked against measurements", "r²SCAN": 106.46, "HSE06": 106.5, "PBEsol": 106.38}], "agreement": {"margin": 0.1, "all methods": {"on_each_member's_sign": {"agree": 2, "disagree": 0}, "on_each_pair's_order": {"agree": 1, "disagree": 0}}, "HSE06 against r²SCAN": {"on_each_member's_sign": {"agree": 2, "disagree": 0}, "on_each_pair's_order": {"agree": 1, "disagree": 0}, "mean_difference": 0.035, "mean_absolute_difference_as_percent_of_the_mean_size": 0.0, "mean_absolute_difference_in_changes_between_members_as_percent_of_their_mean_size": 2.7}, "PBEsol against r²SCAN": {"on_each_member's_sign": {"agree": 2, "disagree": 0}, "on_each_pair's_order": {"agree": 1, "disagree": 0}, "mean_difference": -0.065, "mean_absolute_difference_as_percent_of_the_mean_size": 0.1, "mean_absolute_difference_in_changes_between_members_as_percent_of_their_mean_size": 8.1}}}, {"quantity": "shift from free SiMe3F's Si bonded to F and 3 C, in eV", "methods_and_checks": ["Plane-wave PAW DFT in VASP 6.6.1, as the difference of total energies with and without a core hole, corrected on a surface for the hole's periodic images. Each functional takes the same structure, which r²SCAN+rVV10 in our DFT code relaxed, mostly from a learned potential's proposal. Each element's binding energies are tied to one measured line, so the functionals' agreement on their size shows little, and it's their changes between members that test them. The runs have a frozen core, and on our test molecules r²SCAN's 2p shifts of Al, Si, P and S were on average 6 to 7% larger than all-electron PySCF's, by up to 0.6 eV, and some metals' were off by as large a share or more. A small shift whose initial- and final-state parts nearly cancel can be off by a larger one. A member with unlike atoms of an element gives the sort that its note names. Unless the quantity names an element, that atom can be of another element from one member to the next, as the one that binds comes first. Outside metals each face has its own zero, its vacuum level, so a change of binding energy between faces includes that of their potentials, and spectra wouldn't show it as it stands. Members can differ in their site and coverage, and their own records have the known errors."], "members": [{"member": "bare monoclinic HfO₂(-111)", "note": "2p3/2 of Si in C3H9Si, bonded to 3 C, and to O of the surface; counted from free SiMe3F's Si bonded to F and 3 C; its sort is unchecked against measurements", "r²SCAN": -0.96, "HSE06": -0.96, "PBEsol": -0.98}, {"member": "hydroxylated monoclinic HfO₂(-111), with 2.3 terminal OH and 2.3 bridging OH per nm²", "note": "2p3/2 of Si in C3H9Si, bonded to 3 C, and to O of the surface; counted from free SiMe3F's Si bonded to F and 3 C; its sort is unchecked against measurements", "r²SCAN": -0.59, "HSE06": -0.59, "PBEsol": -0.64}], "agreement": {"margin": 0.1, "all methods": {"on_each_member's_sign": {"agree": 2, "disagree": 0}, "on_each_pair's_order": {"agree": 1, "disagree": 0}}, "HSE06 against r²SCAN": {"on_each_member's_sign": {"agree": 2, "disagree": 0}, "on_each_pair's_order": {"agree": 1, "disagree": 0}, "mean_difference": 0.0, "mean_absolute_difference_as_percent_of_the_mean_size": 0.0, "mean_absolute_difference_in_changes_between_members_as_percent_of_their_mean_size": 0.0}, "PBEsol against r²SCAN": {"on_each_member's_sign": {"agree": 2, "disagree": 0}, "on_each_pair's_order": {"agree": 1, "disagree": 0}, "mean_difference": -0.035, "mean_absolute_difference_as_percent_of_the_mean_size": 4.5, "mean_absolute_difference_in_changes_between_members_as_percent_of_their_mean_size": 8.1}}}, {"quantity": "F 1s binding energy from the clean face's vacuum level, in eV", "methods_and_checks": ["Plane-wave PAW DFT in VASP 6.6.1, as the difference of total energies with and without a core hole, corrected on a surface for the hole's periodic images. Each functional takes the same structure, which r²SCAN+rVV10 in our DFT code relaxed, mostly from a learned potential's proposal. Each element's binding energies are tied to one measured line, so the functionals' agreement on their size shows little, and it's their changes between members that test them. The runs have a frozen core, and on our test molecules r²SCAN's 2p shifts of Al, Si, P and S were on average 6 to 7% larger than all-electron PySCF's, by up to 0.6 eV, and some metals' were off by as large a share or more. A small shift whose initial- and final-state parts nearly cancel can be off by a larger one. A member with unlike atoms of an element gives the sort that its note names. Unless the quantity names an element, that atom can be of another element from one member to the next, as the one that binds comes first. Outside metals each face has its own zero, its vacuum level, so a change of binding energy between faces includes that of their potentials, and spectra wouldn't show it as it stands. Members can differ in their site and coverage, and their own records have the known errors."], "members": [{"member": "bare monoclinic HfO₂(-111)", "note": "1s of F, bonded to Hf of the surface; its sort is unchecked against measurements", "r²SCAN": 689.18, "HSE06": 689.08, "PBEsol": 689.2}, {"member": "hydroxylated monoclinic HfO₂(-111), with 2.3 terminal OH and 2.3 bridging OH per nm²", "note": "1s of F, bonded to Hf of the surface; its sort is unchecked against measurements", "r²SCAN": 689.25, "HSE06": 689.15, "PBEsol": 689.28}], "agreement": {"margin": 0.1, "all methods": {"on_each_member's_sign": {"agree": 2, "disagree": 0}, "on_each_pair's_order": {"agree": 0, "disagree": 0, "too_close_to_tell": 1}}, "HSE06 against r²SCAN": {"on_each_member's_sign": {"agree": 2, "disagree": 0}, "on_each_pair's_order": {"agree": 0, "disagree": 0, "too_close_to_tell": 1}, "mean_difference": -0.1, "mean_absolute_difference_as_percent_of_the_mean_size": 0.0, "mean_absolute_difference_in_changes_between_members_as_percent_of_their_mean_size": null}, "PBEsol against r²SCAN": {"on_each_member's_sign": {"agree": 2, "disagree": 0}, "on_each_pair's_order": {"agree": 0, "disagree": 0, "too_close_to_tell": 1}, "mean_difference": 0.025, "mean_absolute_difference_as_percent_of_the_mean_size": 0.0, "mean_absolute_difference_in_changes_between_members_as_percent_of_their_mean_size": null}}}, {"quantity": "shift from free SiMe3F's F bonded to Si, in eV", "methods_and_checks": ["Plane-wave PAW DFT in VASP 6.6.1, as the difference of total energies with and without a core hole, corrected on a surface for the hole's periodic images. Each functional takes the same structure, which r²SCAN+rVV10 in our DFT code relaxed, mostly from a learned potential's proposal. Each element's binding energies are tied to one measured line, so the functionals' agreement on their size shows little, and it's their changes between members that test them. The runs have a frozen core, and on our test molecules r²SCAN's 2p shifts of Al, Si, P and S were on average 6 to 7% larger than all-electron PySCF's, by up to 0.6 eV, and some metals' were off by as large a share or more. A small shift whose initial- and final-state parts nearly cancel can be off by a larger one. A member with unlike atoms of an element gives the sort that its note names. Unless the quantity names an element, that atom can be of another element from one member to the next, as the one that binds comes first. Outside metals each face has its own zero, its vacuum level, so a change of binding energy between faces includes that of their potentials, and spectra wouldn't show it as it stands. Members can differ in their site and coverage, and their own records have the known errors."], "members": [{"member": "bare monoclinic HfO₂(-111)", "note": "1s of F, bonded to Hf of the surface; counted from free SiMe3F's F bonded to Si; its sort is unchecked against measurements", "r²SCAN": -2.68, "HSE06": -2.7, "PBEsol": -2.64}, {"member": "hydroxylated monoclinic HfO₂(-111), with 2.3 terminal OH and 2.3 bridging OH per nm²", "note": "1s of F, bonded to Hf of the surface; counted from free SiMe3F's F bonded to Si; its sort is unchecked against measurements", "r²SCAN": -2.62, "HSE06": -2.63, "PBEsol": -2.56}], "agreement": {"margin": 0.1, "all methods": {"on_each_member's_sign": {"agree": 2, "disagree": 0}, "on_each_pair's_order": {"agree": 0, "disagree": 0, "too_close_to_tell": 1}}, "HSE06 against r²SCAN": {"on_each_member's_sign": {"agree": 2, "disagree": 0}, "on_each_pair's_order": {"agree": 0, "disagree": 0, "too_close_to_tell": 1}, "mean_difference": -0.015, "mean_absolute_difference_as_percent_of_the_mean_size": 0.6, "mean_absolute_difference_in_changes_between_members_as_percent_of_their_mean_size": null}, "PBEsol against r²SCAN": {"on_each_member's_sign": {"agree": 2, "disagree": 0}, "on_each_pair's_order": {"agree": 0, "disagree": 0, "too_close_to_tell": 1}, "mean_difference": 0.05, "mean_absolute_difference_as_percent_of_the_mean_size": 1.9, "mean_absolute_difference_in_changes_between_members_as_percent_of_their_mean_size": null}}}, {"quantity": "C 1s binding energy from the clean face's vacuum level, in eV", "methods_and_checks": ["Plane-wave PAW DFT in VASP 6.6.1, as the difference of total energies with and without a core hole, corrected on a surface for the hole's periodic images. Each functional takes the same structure, which r²SCAN+rVV10 in our DFT code relaxed, mostly from a learned potential's proposal. Each element's binding energies are tied to one measured line, so the functionals' agreement on their size shows little, and it's their changes between members that test them. The runs have a frozen core, and on our test molecules r²SCAN's 2p shifts of Al, Si, P and S were on average 6 to 7% larger than all-electron PySCF's, by up to 0.6 eV, and some metals' were off by as large a share or more. A small shift whose initial- and final-state parts nearly cancel can be off by a larger one. A member with unlike atoms of an element gives the sort that its note names. Unless the quantity names an element, that atom can be of another element from one member to the next, as the one that binds comes first. Outside metals each face has its own zero, its vacuum level, so a change of binding energy between faces includes that of their potentials, and spectra wouldn't show it as it stands. Members can differ in their site and coverage, and their own records have the known errors."], "members": [{"member": "bare monoclinic HfO₂(-111)", "note": "1s of C in C3H9Si, bonded to 3 H and Si; its sort is unchecked against measurements", "r²SCAN": 289.28, "HSE06": 289.32, "PBEsol": 289.29}, {"member": "hydroxylated monoclinic HfO₂(-111), with 2.3 terminal OH and 2.3 bridging OH per nm²", "note": "1s of C in C3H9Si, bonded to 3 H and Si; its sort is unchecked against measurements", "r²SCAN": 289.8, "HSE06": 289.84, "PBEsol": 289.81}], "agreement": {"margin": 0.1, "all methods": {"on_each_member's_sign": {"agree": 2, "disagree": 0}, "on_each_pair's_order": {"agree": 1, "disagree": 0}}, "HSE06 against r²SCAN": {"on_each_member's_sign": {"agree": 2, "disagree": 0}, "on_each_pair's_order": {"agree": 1, "disagree": 0}, "mean_difference": 0.04, "mean_absolute_difference_as_percent_of_the_mean_size": 0.0, "mean_absolute_difference_in_changes_between_members_as_percent_of_their_mean_size": 0.0}, "PBEsol against r²SCAN": {"on_each_member's_sign": {"agree": 2, "disagree": 0}, "on_each_pair's_order": {"agree": 1, "disagree": 0}, "mean_difference": 0.01, "mean_absolute_difference_as_percent_of_the_mean_size": 0.0, "mean_absolute_difference_in_changes_between_members_as_percent_of_their_mean_size": 0.0}}}, {"quantity": "shift from free SiMe3F's C bonded to 3 H and Si, in eV", "methods_and_checks": ["Plane-wave PAW DFT in VASP 6.6.1, as the difference of total energies with and without a core hole, corrected on a surface for the hole's periodic images. Each functional takes the same structure, which r²SCAN+rVV10 in our DFT code relaxed, mostly from a learned potential's proposal. Each element's binding energies are tied to one measured line, so the functionals' agreement on their size shows little, and it's their changes between members that test them. The runs have a frozen core, and on our test molecules r²SCAN's 2p shifts of Al, Si, P and S were on average 6 to 7% larger than all-electron PySCF's, by up to 0.6 eV, and some metals' were off by as large a share or more. A small shift whose initial- and final-state parts nearly cancel can be off by a larger one. A member with unlike atoms of an element gives the sort that its note names. Unless the quantity names an element, that atom can be of another element from one member to the next, as the one that binds comes first. Outside metals each face has its own zero, its vacuum level, so a change of binding energy between faces includes that of their potentials, and spectra wouldn't show it as it stands. Members can differ in their site and coverage, and their own records have the known errors."], "members": [{"member": "bare monoclinic HfO₂(-111)", "note": "1s of C in C3H9Si, bonded to 3 H and Si; counted from free SiMe3F's C bonded to 3 H and Si; its sort is unchecked against measurements", "r²SCAN": -0.85, "HSE06": -0.84, "PBEsol": -0.89}, {"member": "hydroxylated monoclinic HfO₂(-111), with 2.3 terminal OH and 2.3 bridging OH per nm²", "note": "1s of C in C3H9Si, bonded to 3 H and Si; counted from free SiMe3F's C bonded to 3 H and Si; its sort is unchecked against measurements", "r²SCAN": -0.33, "HSE06": -0.31, "PBEsol": -0.38}], "agreement": {"margin": 0.1, "all methods": {"on_each_member's_sign": {"agree": 2, "disagree": 0}, "on_each_pair's_order": {"agree": 1, "disagree": 0}}, "HSE06 against r²SCAN": {"on_each_member's_sign": {"agree": 2, "disagree": 0}, "on_each_pair's_order": {"agree": 1, "disagree": 0}, "mean_difference": 0.015, "mean_absolute_difference_as_percent_of_the_mean_size": 2.5, "mean_absolute_difference_in_changes_between_members_as_percent_of_their_mean_size": 1.9}, "PBEsol against r²SCAN": {"on_each_member's_sign": {"agree": 2, "disagree": 0}, "on_each_pair's_order": {"agree": 1, "disagree": 0}, "mean_difference": -0.045, "mean_absolute_difference_as_percent_of_the_mean_size": 7.6, "mean_absolute_difference_in_changes_between_members_as_percent_of_their_mean_size": 1.9}}}, {"quantity": "shift from the substrate's own line, of a surface atom that the species has changed, in eV", "methods_and_checks": ["Plane-wave PAW DFT in VASP 6.6.1, as the difference of total energies with and without a core hole, corrected on a surface for the hole's periodic images. Each functional takes the same structure, which r²SCAN+rVV10 in our DFT code relaxed, mostly from a learned potential's proposal. Each element's binding energies are tied to one measured line, so the functionals' agreement on their size shows little, and it's their changes between members that test them. The runs have a frozen core, and on our test molecules r²SCAN's 2p shifts of Al, Si, P and S were on average 6 to 7% larger than all-electron PySCF's, by up to 0.6 eV, and some metals' were off by as large a share or more. A small shift whose initial- and final-state parts nearly cancel can be off by a larger one. A member with unlike atoms of an element gives the sort that its note names. Unless the quantity names an element, that atom can be of another element from one member to the next, as the one that binds comes first. Outside metals each face has its own zero, its vacuum level, so a change of binding energy between faces includes that of their potentials, and spectra wouldn't show it as it stands. Members can differ in their site and coverage, and their own records have the known errors."], "members": [{"member": "bare monoclinic HfO₂(-111)", "note": "4f7/2 of surface Hf bonded to 6 O, and to F of the species; its sort is unchecked against measurements", "r²SCAN": 0.09, "HSE06": 0.1, "PBEsol": 0.08}, {"member": "hydroxylated monoclinic HfO₂(-111), with 2.3 terminal OH and 2.3 bridging OH per nm²", "note": "4f7/2 of surface Hf bonded to 6 O, and to F of the species; its sort is unchecked against measurements", "r²SCAN": 0.12, "HSE06": 0.13, "PBEsol": 0.12}], "agreement": {"margin": 0.1, "all methods": {"on_each_member's_sign": {"agree": 1, "disagree": 0, "too_close_to_tell": 1}, "on_each_pair's_order": {"agree": 0, "disagree": 0, "too_close_to_tell": 1}}, "HSE06 against r²SCAN": {"on_each_member's_sign": {"agree": 1, "disagree": 0, "too_close_to_tell": 1}, "on_each_pair's_order": {"agree": 0, "disagree": 0, "too_close_to_tell": 1}, "mean_difference": 0.01, "mean_absolute_difference_as_percent_of_the_mean_size": 9.5, "mean_absolute_difference_in_changes_between_members_as_percent_of_their_mean_size": null}, "PBEsol against r²SCAN": {"on_each_member's_sign": {"agree": 1, "disagree": 0, "too_close_to_tell": 1}, "on_each_pair's_order": {"agree": 0, "disagree": 0, "too_close_to_tell": 1}, "mean_difference": -0.005, "mean_absolute_difference_as_percent_of_the_mean_size": 4.8, "mean_absolute_difference_in_changes_between_members_as_percent_of_their_mean_size": null}}}]}